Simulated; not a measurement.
{"series": "Displacing an atom X, bonded to 4 A, in crystals AX of the zinc blende structure, with the kick's direction fixed (random direction 3, along [0.32 −0.48 1], 26° from pointing at a bonded neighbour)", "what_changes": "the crystal", "about": "These values are gathered from the members' own records, and the series may have further members that aren't given here. A pair of members is compared in the methods that have both. The methods disagree on it if two put it in opposite orders, each by more than any stated margin, and it's otherwise too close to tell if one is within that margin. Signs are counted likewise. A percentage is null where the mean size is within the margin. Agreement between methods doesn't show that they're right.", "quantities": [{"quantity": "the threshold displacement energy for any lasting damage, in eV", "methods_and_checks": ["Molecular dynamics in r²SCAN, in VASP, from rest, in cells of about 140 to 200 atoms. The damage may be among any of the crystal's elements, and not only the struck one. In tetrahedral semiconductors this method passed its check against measurements. It sets r²SCAN's least threshold for a vacancy and an interstitial, over 10 to 16 directions, against one study's least threshold for each atom, as measured by irradiation with electrons: Si in Si, 10.4 against 12.9 eV (−19%, Loferski and Rappaport, Phys. Rev. 111, 432 (1958)); Ge in Ge, 9.52 against 14.5 eV (−34%, Loferski and Rappaport, Phys. Rev. 111, 432 (1958)); C in diamond, 31.1 against 35 eV (−11%, Phys. Rev. B 14, 3690 (1976)); C in SiC (3C), 18 against 21 eV (−14%, Limoge, C. R. Physique 9, 370 (2008)); As in GaAs, 10.4 against 10 eV (+4%, Barry et al., IEEE Trans. Nucl. Sci. 37, 1726 (1990)); P in InP, 10.4 against 8 eV (+30%, Massarani and Bourgoin, Phys. Rev. B 34, 2470 (1986)); Ga in GaN, 23.7 against 19 eV (+25%, IEEE Trans. Nucl. Sci. (2002)). The median error is 19%, against a pass mark of 25%. Of the 13 pairs whose measured values differ by a factor of 1.5 or more, 11 are in the right order, against a mark of 80%, and the error in their log ratios is 32% of those ratios' size, against a mark of 50%. Our rule for an empty site was changed after InP's first results had been seen. That is 7 of the 14 atoms that were planned, and the rest were left out for their cost and their little use in chips. Indium in InP wasn't among them, as its two measurements disagree (3 to 4 eV, and 6.7), but our 10.4 eV is at least 55% over both, and with 6.7 the pairs' order would just miss its mark. Our damage may be among any element and has to last only a picosecond or less, whereas a measurement is put down to one element, and sees only defects that last far longer."], "members": [{"member": "As in AlAs", "note": "The site that is emptied is one of Al.", "r²SCAN": 18.0}, {"member": "As in GaAs", "note": "The site that is emptied is one of Ga.", "r²SCAN": 16.4}, {"member": "C in SiC", "r²SCAN": 37.4}, {"member": "Ge in SiGe", "note": "The site that is emptied is one of Si. This ordered crystal stands in for the alloy in chips, which is random.", "r²SCAN": 16.4}, {"member": "N in BN", "r²SCAN": 53.8}, {"member": "P in GaP", "note": "At 39.1 eV the total energy drifted by -1.3 eV, or 3% of the kick.", "r²SCAN": 37.4}, {"member": "P in InP", "note": "At 14.3 eV the total energy drifted by -0.5 eV, or 4% of the kick. At 14.3 eV a site of P is filled only by an atom of In that is 0.50 bonds from it, and could also be called empty, so the threshold for a vacancy may rest on our rule for an empty site. At 20.6 eV a site of P is filled only by an atom of In that is 0.52 bonds from it, and could also be called empty, so the threshold for a vacancy may rest on our rule for an empty site. The damage at 14.3 eV lies in a narrow window, since the next stronger kick that was tried, 17.2 eV, left none.", "r²SCAN": 13.7}, {"member": "Sb in AlSb", "note": "The site that is emptied is one of Al.", "r²SCAN": 13.7}, {"member": "Sb in GaSb", "note": "The site that is emptied is one of Ga.", "r²SCAN": 11.4}]}, {"quantity": "the threshold displacement energy for a vacancy and an interstitial, in eV", "methods_and_checks": ["Molecular dynamics in r²SCAN, in VASP, from rest, in cells of about 140 to 200 atoms. The damage may be among any of the crystal's elements, and not only the struck one. In tetrahedral semiconductors this method passed its check against measurements. It sets r²SCAN's least threshold for a vacancy and an interstitial, over 10 to 16 directions, against one study's least threshold for each atom, as measured by irradiation with electrons: Si in Si, 10.4 against 12.9 eV (−19%, Loferski and Rappaport, Phys. Rev. 111, 432 (1958)); Ge in Ge, 9.52 against 14.5 eV (−34%, Loferski and Rappaport, Phys. Rev. 111, 432 (1958)); C in diamond, 31.1 against 35 eV (−11%, Phys. Rev. B 14, 3690 (1976)); C in SiC (3C), 18 against 21 eV (−14%, Limoge, C. R. Physique 9, 370 (2008)); As in GaAs, 10.4 against 10 eV (+4%, Barry et al., IEEE Trans. Nucl. Sci. 37, 1726 (1990)); P in InP, 10.4 against 8 eV (+30%, Massarani and Bourgoin, Phys. Rev. B 34, 2470 (1986)); Ga in GaN, 23.7 against 19 eV (+25%, IEEE Trans. Nucl. Sci. (2002)). The median error is 19%, against a pass mark of 25%. Of the 13 pairs whose measured values differ by a factor of 1.5 or more, 11 are in the right order, against a mark of 80%, and the error in their log ratios is 32% of those ratios' size, against a mark of 50%. Our rule for an empty site was changed after InP's first results had been seen. That is 7 of the 14 atoms that were planned, and the rest were left out for their cost and their little use in chips. Indium in InP wasn't among them, as its two measurements disagree (3 to 4 eV, and 6.7), but our 10.4 eV is at least 55% over both, and with 6.7 the pairs' order would just miss its mark. Our damage may be among any element and has to last only a picosecond or less, whereas a measurement is put down to one element, and sees only defects that last far longer."], "members": [{"member": "As in AlAs", "note": "The site that is emptied is one of Al.", "r²SCAN": 18.0}, {"member": "As in GaAs", "note": "The site that is emptied is one of Ga.", "r²SCAN": 16.4}, {"member": "C in SiC", "r²SCAN": 37.4}, {"member": "Ge in SiGe", "note": "The site that is emptied is one of Si. This ordered crystal stands in for the alloy in chips, which is random.", "r²SCAN": 16.4}, {"member": "N in BN", "r²SCAN": 53.8}, {"member": "P in GaP", "note": "The site that is emptied is one of Ga. At 39.1 eV the total energy drifted by -1.3 eV, or 3% of the kick.", "r²SCAN": 41.0}, {"member": "P in InP", "note": "At 14.3 eV the total energy drifted by -0.5 eV, or 4% of the kick. At 14.3 eV a site of P is filled only by an atom of In that is 0.50 bonds from it, and could also be called empty, so the threshold for a vacancy may rest on our rule for an empty site. At 20.6 eV a site of P is filled only by an atom of In that is 0.52 bonds from it, and could also be called empty, so the threshold for a vacancy may rest on our rule for an empty site. The damage at 14.3 eV lies in a narrow window, since the next stronger kick that was tried, 17.2 eV, left none.", "r²SCAN": 28.4}, {"member": "Sb in AlSb", "note": "The site that is emptied is one of Al.", "r²SCAN": 13.7}, {"member": "Sb in GaSb", "note": "The site that is emptied is one of Ga.", "r²SCAN": 11.4}]}, {"quantity": "the energy stored in the relaxed damage that the weakest damaging kick leaves, in eV", "methods_and_checks": ["Single points in VASP, without spin, on the damage that r²SCAN's molecular dynamics left, relaxed in r²SCAN. The members' damage may be of different kinds. These energies haven't been checked against measurements."], "members": [{"member": "As in AlAs", "note": "The site that is emptied is one of Al.", "r²SCAN": 5.43, "PBEsol": 4.61, "RPBE": 4.7, "HSE06": 5.48}, {"member": "As in GaAs", "note": "The site that is emptied is one of Ga.", "r²SCAN": 5.3, "PBEsol": 4.46, "RPBE": 4.44, "HSE06": 5.51}, {"member": "C in SiC", "r²SCAN": 11.66, "PBEsol": 10.51, "RPBE": 10.95, "HSE06": 11.65}, {"member": "Ge in SiGe", "note": "The site that is emptied is one of Si. This ordered crystal stands in for the alloy in chips, which is random.", "r²SCAN": 7.02, "PBEsol": 5.49, "RPBE": 5.65, "HSE06": 7.22}, {"member": "N in BN", "r²SCAN": 15.37, "PBEsol": 14.76, "RPBE": 15.19, "HSE06": 15.31}, {"member": "P in GaP", "note": "At 39.1 eV the total energy drifted by -1.3 eV, or 3% of the kick.", "r²SCAN": 5.31, "PBEsol": 4.58, "RPBE": 4.82, "HSE06": 5.36}, {"member": "P in InP", "note": "At 14.3 eV the total energy drifted by -0.5 eV, or 4% of the kick. At 14.3 eV a site of P is filled only by an atom of In that is 0.50 bonds from it, and could also be called empty, so the threshold for a vacancy may rest on our rule for an empty site. At 20.6 eV a site of P is filled only by an atom of In that is 0.52 bonds from it, and could also be called empty, so the threshold for a vacancy may rest on our rule for an empty site. The damage at 14.3 eV lies in a narrow window, since the next stronger kick that was tried, 17.2 eV, left none.", "r²SCAN": 3.78, "PBEsol": 3.28, "RPBE": 3.44, "HSE06": 3.83}, {"member": "Sb in AlSb", "note": "The site that is emptied is one of Al.", "r²SCAN": 4.64, "PBEsol": 3.81, "RPBE": 3.88, "HSE06": 4.93}, {"member": "Sb in GaSb", "note": "The site that is emptied is one of Ga.", "r²SCAN": 4.07, "PBEsol": 3.18, "RPBE": 3.14, "HSE06": 4.66}], "agreement": {"margin": 0.2, "all methods": {"on_each_member's_sign": {"agree": 9, "disagree": 0}, "on_each_pair's_order": {"agree": 32, "disagree": 1, "too_close_to_tell": 3}}, "PBEsol against r²SCAN": {"on_each_member's_sign": {"agree": 9, "disagree": 0}, "on_each_pair's_order": {"agree": 32, "disagree": 0, "too_close_to_tell": 4}, "mean_difference": -0.878, "mean_absolute_difference_as_percent_of_the_mean_size": 12.6, "mean_absolute_difference_in_changes_between_members_as_percent_of_their_mean_size": 8.2}, "RPBE against r²SCAN": {"on_each_member's_sign": {"agree": 9, "disagree": 0}, "on_each_pair's_order": {"agree": 32, "disagree": 1, "too_close_to_tell": 3}, "mean_difference": -0.708, "mean_absolute_difference_as_percent_of_the_mean_size": 10.2, "mean_absolute_difference_in_changes_between_members_as_percent_of_their_mean_size": 9.9}, "HSE06 against r²SCAN": {"on_each_member's_sign": {"agree": 9, "disagree": 0}, "on_each_pair's_order": {"agree": 33, "disagree": 0, "too_close_to_tell": 3}, "mean_difference": 0.152, "mean_absolute_difference_as_percent_of_the_mean_size": 2.4, "mean_absolute_difference_in_changes_between_members_as_percent_of_their_mean_size": 5.4}}}]}